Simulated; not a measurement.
{"formula": "Li4RhH4", "space_group": "I4/m", "property": "orbital make-up of the electronic states", "method": {"name": "r²SCAN, with Löwdin's projections of the states", "program": "our DFT code", "known_error": "In our tests on 61 crystals, our DFT code and VASP agreed within 0.05 eV on a centre and 1 point on a share nine times in ten, but another choice of orbitals often changes a share by 10 to 60% of itself, and typically moves a centre by 0.1 eV, or by 0.3 for an early metal's d and 0.7 for a metal's p."}, "notes": ["Our DFT code projects the states on free atoms' orbitals, made orthogonal by Löwdin's method, and our own script averages over energy, so counts and shares are approximate.", "A shell's centre is the mean energy of the middle 80% of its filled states, over all its element's atoms, and its marks are the means around their 10% and 90% points. Its count includes its share of the bonds, so a formally empty shell has one too.", "Energies are from the Fermi level, and states are counted down to −12 eV. A shell may have gaps between its marks, so its centre is a mean and needn't be a level. Weight in a distant band can pull a mark far out, and the centre too.", "Densities of states are of both spins, and are converged to about 5%, except beside narrow peaks and in dips. Those at the Fermi level are averaged over about 0.1 eV, so beside a steep edge they take in its tail."], "caution": "Some of these results are doubtful; see the notes after them.", "structure": {"cell": {"a": 6.25, "c": 4.074}, "sites": [["Li", "8h", 0.2202, 0.3853, 0], ["Rh", "2a", 0, 0, 0], ["H", "8h", 0.0651, 0.7358, 0]], "relaxed_in": "r²SCAN", "starting_structure": "a measured one from the Crystallography Open Database"}, "values": {"filled_shells": {"Rh 4d": {"electrons_per_atom": 8.7, "centre_eV": -3.14, "lower_mark_eV": -6.2, "upper_mark_eV": -2.2}, "H 1s": {"electrons_per_atom": 1.4, "centre_eV": -6.0, "lower_mark_eV": -8.0, "upper_mark_eV": -4.2}}, "states_at_the_fermi_level_per_eV_per_atom": 0.13, "mean_states_per_eV_per_atom_in_ranges_from_the_fermi_level": {"−1.5 to 0 eV": 0.074, "−0.3 to 0 eV": 0.12, "0 to 0.3 eV": 0.13, "0 to 1.5 eV": 0.15}, "shares_at_the_fermi_level_percent": {"Rh 4d": 30, "H 1s": 17, "the rest": 53}, "states_at_the_fermi_level_per_eV_per_atom_of_its_element": {"Rh 4d": 0.34, "H 1s": 0.047}}, "ground_state": {"method": "r²SCAN", "program": "our DFT code", "energy_above_hull_meV_per_atom": 0, "magnetic_order": "none"}, "notes_on_the_results": {"notes": ["Within 1.5 eV of the Fermi level the density of states, per eV and atom and averaged over about 0.1 eV, is highest (0.18) at +0.75 eV. Unaveraged, it is under 0.002, as in a gap or a very light band, from about −1.53 to −1.08 eV.", "The rest of the states lies in shells that aren't named, such as most elements' outer s, or in no orbital, as between the atoms. At the Fermi level it is so large that the named shells are a poor description. Most metals' empty p shells aren't projected on, so their neighbours' counts and shares take in part of that weight."]}, "run_times": {"this_property": ["Our DFT code, r²SCAN single point with density of states (9 atoms, 10×10×10 k-mesh, 19×19×19 k-mesh for the density of states): 11 s on 16 vCPUs (AMD EPYC)."]}}